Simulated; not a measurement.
{"formula": "Ba3NF3", "space_group": "P2_1/m", "property": "point defect", "of": {"defect": "interstitial F"}, "method": {"name": "HSE06 supercell at one k-point, with the atoms held where r²SCAN left them after a search in PBEsol, and corrected for its size", "program": "VASP 6.6.1, with our DFT code for the band gap and the permittivities, and pydefect 0.10.1 for the correction", "known_error": "This sort of defect wasn't checked systematically, but donors' levels deeper than 0.1 eV were 0.3 eV from measured ones on average, and anion vacancies' 0.5 eV; it binds localised holes less deeply than our study in r²SCAN, by up to 2 eV in the widest gaps."}, "notes": ["Charges from +1 to −1 were calculated, in a supercell of 56 atoms whose images lie 11.1 Å apart. There, at one mean-value k-point, away from Γ, VASP relaxed eight defect structures with PBEsol, and then, with r²SCAN, the best at each charge that the defect held. A relaxation stops, often at its first step in the second functional, once it is predicted to gain under 4 meV more in the first or 8 meV in the second, and that gain is counted. One that runs out of steps may have up to 50 meV left. The size correction (after Kumagai and Oba) uses a static permittivity of 14 to 37 by axis.", "Each charge's spin was chosen at a k-point that splits degenerate levels, and in PBEsol unless another came close there, so a higher one may be the true one. Only its likeliest places were calculated, so a lower one may have been missed. Only the nearest neighbours are listed, so longer bonds may be left out.", "The remaining notes are on the crystal's structure and ground state.", "The gap in r²SCAN is typically 20 to 30% too narrow, by our tests."], "values": {"host_band_gap_eV": 2.27, "stable_charges": [0, -1], "further_charges_may_be_stable": true, "transition_levels": [{"charges": "0/-1", "above_valence_band_eV": 0.53, "below_conduction_band_eV": 1.75}]}, "structure": {"cell": {"a": 7.602, "b": 4.052, "c": 10.602, "beta": 102.14}, "sites": [["Ba", "2e", 0.0831, 0.25, 0.3677], ["Ba", "2e", 0.2247, 0.25, 0.9244], ["Ba", "2e", 0.5933, 0.25, 0.3453], ["N", "2e", 0.1675, 0.25, 0.657], ["F", "2e", 0.0103, 0.25, 0.108], ["F", "2e", 0.5544, 0.25, 0.0977], ["F", "2e", 0.6478, 0.25, 0.6053]], "relaxed_in": "r²SCAN", "starting_structure": "a calculated one from the Alexandria database"}, "ground_state": {"method": "r²SCAN", "program": "our DFT code", "energy_above_hull_meV_per_atom": 41, "magnetic_order": "none"}, "notes_on_the_results": {"notes": ["VASP then ran HSE06 on two of the defect's structures and on the perfect cell, with the atoms held. Those are the states that were stable in r²SCAN or might become so, and the hybrid hasn't tested any other charge. The valence-band top is the perfect cell's highest level, moved by r²SCAN's step from its k-point to the true top, and the gap of 2.3 eV is HSE06's by our DFT code.", "As the Fermi level rises through the gap, the defect's charge goes from 0 to −1. (0/−1) lies 0.53 eV above the valence-band top and 1.75 eV below the conduction-band bottom. No positive state was found to be stable in the gap (but no starting structure put a second hole into the first one's distortion).", "Counting from the valence-band top, the study from r²SCAN's energies, in the same gap, has (0/−1) at 0.69 eV. That study's energy at a charge of 0 isn't plain r²SCAN's, whose self-interaction tends to spread a carrier. The trapped hole's energy is taken from its orbital, as calculated in the same structure without that carrier.", "At a charge of −1, it has 3 Ba at 2.55 to 2.65 Å and 3 F at 2.66 to 2.74 Å. At a charge of 0, with one unpaired electron and 80% of the atoms' spin on one N, it has 3 Ba at 2.54 to 2.67 Å and 3 F at 2.70 to 2.76 Å.", "With self-interaction taken out, the study in r²SCAN traps a hole 0.69 eV from the valence-band top, at a charge of 0. Methods can differ by half an eV or more on such a carrier, even on one structure."]}, "run_times": {"this_property": ["Our DFT code, r²SCAN single point (14 atoms, 30 k-points): 10 s on 4 vCPUs (Intel Xeon).", "Our DFT code, HSE06 single point with band energies (14 atoms, 30 k-points, bands at 5 k-points): 84 s on 16 vCPUs (AMD EPYC).", "Our DFT code, r²SCAN single point with band energies (14 atoms, 70 k-points, bands at 4 k-points): 17 s on 4 vCPUs (Intel Xeon).", "Our DFT code, r²SCAN DFPT Γ-point phonons, permittivity and Born charges with their ground state (14 atoms, 48 k-points, further k-points of its own for the field's response): 52 s on 16 vCPUs (AMD EPYC).", "pydefect, finite-size charge corrections, 18 runs: 2 to 4 s each on 4 vCPUs (AMD EPYC), summing to 49 s.", "Its runs, timed or not, include those on the perfect crystal, and the semilocal search for the defect's structures."]}}